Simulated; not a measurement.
{"formula": "C15H10Cl3NO2", "space_group": "P-1", "property": "refractive index and optical absorption", "method": {"name": "r²SCAN+rVV10 by independent particles, moved to HSE06's gap, without excitons, local fields, phonons or spin–orbit coupling", "program": "dft", "known_error": "In our tests on three crystals of molecules or rare-gas atoms the refractive index was 6 to 9% too high, partly because their relaxed cells are denser than the measured ones."}, "notes": ["Local fields, which are strong in a molecule or a molecular ion, would lower the index most along its bonds, and can halve the birefringence, though they hardly changed a carbonate's.", "The onsets rest on HSE06's gap, which is too narrow in such crystals, and leave out excitons, which lower a real edge and so take back much of that error, or reverse it. In our two tests, that gap lay 0.3 and 0.4 eV above the measured edge of absorption.", "Coordinates of k are in the reciprocal axes of the conventional cell.", "The remaining notes are on the crystal's structure and ground state.", "In a crystal of molecules, the gap in r²SCAN+rVV10 was typically 35 to 45% narrower than by G₀W₀ in our tests."], "caution": "The crystal's structure or ground state is in some doubt; see the notes after the results.", "structure": {"cell": {"a": 7.404, "b": 9.745, "c": 10.754, "alpha": 69.12, "beta": 74.66, "gamma": 72.12}, "sites": [["C", "2i", 0.0339, 0.319, 0.1149], ["C", "2i", 0.0044, 0.8191, 0.0175], ["C", "2i", 0.1135, 0.2377, 0.0226], ["C", "2i", 0.0648, 0.7527, 0.4296], ["C", "2i", 0.1033, 0.7177, 0.5574], ["C", "2i", 0.1331, 0.6467, 0.359], ["C", "2i", 0.1631, 0.6524, 0.8335], ["C", "2i", 0.2133, 0.575, 0.6181], ["C", "2i", 0.2401, 0.5047, 0.4176], ["C", "2i", 0.2014, 0.7934, 0.9667], ["C", "2i", 0.2617, 0.546, 0.7511], ["C", "2i", 0.283, 0.4663, 0.5465], ["C", "2i", 0.2795, 0.7095, 0.8766], ["C", "2i", 0.4327, 0.9418, 0.3513], ["C", "2i", 0.4725, 0.2062, 0.5555], ["H", "2i", -0.0585, 0.8831, 0.0893], ["H", "2i", 0.0518, 0.8015, 0.611], ["H", "2i", 0.1031, 0.6744, 0.2585], ["H", "2i", 0.2657, 0.2219, -0.0182], ["H", "2i", 0.2924, 0.4218, 0.3638], ["H", "2i", 0.2798, 0.97, 0.3933], ["H", "2i", 0.2943, 0.8366, 0.9986], ["H", "2i", 0.413, 0.3111, 0.7008], ["H", "2i", 0.4329, 0.6858, 0.8385], ["H", "2i", 0.4967, 0.0297, 0.3491], ["O", "2i", 0.3873, 0.4365, 0.7979], ["O", "2i", 0.4796, 0.2095, 0.4395], ["N", "2i", 0.3875, 0.323, 0.6082], ["Cl", "2i", 0.0692, 0.0684, 0.6454], ["Cl", "2i", 0.1866, 0.3934, 0.157], ["Cl", "2i", 0.4508, 0.9452, 0.1808]], "relaxed_in": "r²SCAN+rVV10", "starting_structure": "a measured one from the Crystallography Open Database"}, "values": {"refractive_index_at_long_wavelengths": 1.84, "electronic_permittivity": 3.39, "refractive_index_at_589_nm": 1.91, "refractive_index_at_589_nm_by_polarisation": {"at 42° from a": 1.69, "at 49° from a": 1.95, "at 35° from c": 2.06}, "birefringence_at_long_wavelengths": 0.304, "birefringence_at_589_nm": 0.366, "abbe_number": 16, "onset_of_direct_absorption_at_1_per_μm_eV": 3.51, "onset_above_band_gap_eV": 0.08, "onset_of_direct_absorption_at_10_per_μm_eV": 3.51, "direct_absorption_at_589_nm_per_μm": 0, "efficiency_of_an_ideal_solar_cell_0.5_μm_thick_by_direct_absorption_percent": 1.2}, "ground_state": {"method": "r²SCAN+rVV10", "program": "dft", "energy_above_hull_meV_per_atom": 282, "magnetic_order": "none"}, "notes_on_the_results": {"notes": ["Every transition is moved up by 0.76 eV, which makes the least direct gap 3.51 eV, as in HSE06. The band gap in HSE06 is 3.43 eV, and without phonons nothing is absorbed between the two.", "The transition across r²SCAN+rVV10's least direct gap, at a point near k = (0.17, 0.5, −0.17), is weak: its Kane energy 2|p|²/m is 0.38 eV, as a mean over polarisations. The first transition at that point whose mean Kane energy is 1 eV or more lies 1.60 eV higher. But absorption is strong just above that gap, so the transition across the least direct gap doesn't describe the edge.", "Some polarisation reaches 1 per μm at 3.51 eV, and at 4.00 eV all of them do, a spread of 0.49 eV. The first polarisation lies at 28° from b and the last at 51° from b, 76° apart.", "Up to 11 eV, the mean ε₂, smoothed by 0.1 eV, has peaks of 1.5 at 3.6 eV, 3.9 at 4.8 eV, 3.6 at 5.9 eV and 1.2 at 7.4 eV.", "The remaining notes are on the crystal's structure and ground state.", "The crystal's relaxation moved far from the starting structure.", "Its volume ends 7% smaller than in the measured structure from which it began. The calculation leaves out thermal and zero-point expansion."]}, "run_times": {"this_property": ["HSE06 single point with band energies (62 atoms, 18 k-points, bands at 7 k-points): 66 s on 32 vCPUs (Intel Xeon).", "r²SCAN+rVV10 single point with independent-particle optics (62 atoms, 24 k-points, 266 bands, k·p interpolation between the k-points): 70 s on 16 vCPUs (Intel Xeon).", "r²SCAN+rVV10 single point with independent-particle optics (62 atoms, 24 k-points, 1 k-point for the optics, 89 empty bands): 46 s on 16 vCPUs (Intel Xeon).", "Together these used 66 vCPU-minutes."]}}